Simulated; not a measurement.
{"formula": "SrLa3O4Se3", "space_group": "Amm2", "property": "surface energy and work function", "of": {"face": "(0 1 0)", "termination": "SrLa3O4Se3, with SrLa3O4Se3 at 2.11 Å beneath it as cut"}, "method": {"name": "r²SCAN on a slab", "program": "dft", "known_error": "In our r²SCAN tests, work functions were 0.2 eV too low on average and up to 0.7 (37 faces of 16 crystals), and five elements' mean surface energies within 21% of measurement; compounds' are untested."}, "notes": ["The surface stress is rough: in our test on one face of a metal, it went from 0.8 to 1.9 N/m with the mesh and the thickness.", "The cut breaks 10.6 La–Se (3.33 to 3.50 Å), 5.3 La–O (2.38 to 2.42 Å), 1.8 Sr–O (2.45 Å) and 1.8 Sr–Se (3.30 Å) bonds per nm², for the two new faces together.", "The slab is bare and stoichiometric. A learned potential (PET-OMat) chose its cut and starting positions, from which r²SCAN relaxed it. A reconstruction may have been missed, and no other thickness was tried."], "caution": "Some of these results are doubtful; see the notes after them.", "values": {"surface_energy_J_per_m2": 0.84, "work_function_eV": 3.26, "tensile_surface_stress_averaged_over_directions_N_per_m": -0.6, "outer_atoms_move_out_from_slab_middle_A": {"La": -0.23, "O": {"least": -0.16, "greatest": 0.06}, "Se": {"least": -0.16, "greatest": 0.29}, "Sr": -0.24}}, "structure": {"cell": {"a": 8.19, "b": 4.213, "c": 13.794}, "sites": [["Sr", "2a", 0, 0, 0], ["La", "2b", 0.5, 0, 0.0099], ["La", "4c", 0.2407, 0, 0.673], ["O", "2a", 0, 0, 0.5911], ["O", "2b", 0.5, 0, 0.5967], ["O", "4c", 0.2567, 0, 0.0932], ["Se", "2a", 0, 0, 0.316], ["Se", "4c", 0.3228, 0, 0.3537]], "relaxed_in": "r²SCAN", "starting_structure": "a calculated one, made by putting other elements into a structure from the Materials Project or the Crystallography Open Database and relaxing it with the learned potential PET-OMat", "slab": {"atoms": 55, "thickness_A": 10.5, "surface_cell": {"a": 8.19, "b": 13.79, "gamma": 90.0}}}, "ground_state": {"method": "r²SCAN", "program": "dft", "energy_above_hull_meV_per_atom": 46, "magnetic_order": "none"}, "notes_on_the_results": {"notes": ["The final run, on a finer mesh than the relaxation's, leaves forces of up to 0.09 eV/Å, so the moves are rough."]}, "run_times": {"this_property": ["The learned potential PET-OMat, first guess at the structure, which DFT may not use (11 atoms): 8 s on 4 vCPUs (AMD EPYC).", "The learned potential PET-OMat, screening and relaxations of candidate slabs, 3 runs (at most 112 atoms): from 44 s (1 face) to 6.9 min (13 faces) on 16 vCPUs, summing to 8.4 min.", "r²SCAN relaxation in a fixed cell, 3 runs (cell with vacuum): from 77 s (44 atoms, 27 k-points, 7 steps) to 93 s (44 atoms, 20 k-points, 6 steps) on 16 vCPUs (AMD EPYC), summing to 4.2 min.", "r²SCAN single point, 6 runs: from 30 s (11 atoms, 882 k-points) to 4.5 min (44 atoms, 52 k-points, cell with vacuum) on 16 vCPUs, summing to 9.9 min.", "r²SCAN single point with band energies (44 atoms, 52 k-points, bands at 21 k-points, cell with vacuum): 2.0 min on 16 vCPUs (AMD EPYC).", "Together these used 6.6 vCPU-hours.", "These runs were for 3 cuts of its faces together."]}}